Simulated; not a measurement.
{"formula": "RhIrB", "space_group": "Fdd2", "property": "Mössbauer parameters", "of": {"nucleus": "193Ir"}, "method": {"name": "r²SCAN", "program": "dft", "known_error": "These runs use the DFT code's usual PAW data, as the ground state did."}, "notes": ["The hyperfine field rests on the calculated magnetic order, leaves out its orbital and dipolar parts, which can be as large, and isn't given as a value. It has hardly been tested at this nucleus, and may be several times off.", "Spin–orbit coupling is left out, which can move the gradients at and beside Ir. In our tests it moved some heavy elements' by next to nothing, and Bi's in Bi₂Se₃ by over half.", "The gradients are those of the magnetic state, whose order, uneven filling of the orbitals or slight distortion can give a site a gradient or an asymmetry that the structure's symmetry forbids."], "caution": "The crystal's structure or ground state is in some doubt; see the notes after the results.", "structure": {"cell": {"a": 8.614, "b": 10.149, "c": 6.602}, "sites": [["Rh", "16b", 0.072, 0.1144, 0], ["Ir", "16b", 0.0182, 0.1316, 0.4243], ["B", "16b", 0.0503, 0.2285, 0.7033]], "relaxed_in": "r²SCAN", "starting_structure": "a calculated one from the Alexandria database"}, "values": {"sites": {"Ir": {"isomer_shift_mm_per_s": -0.02, "quadrupole_splitting_mm_per_s": 1.88, "Vzz_1e21_V_per_m2": 11.5, "asymmetry": 0.62, "Vzz_axis": "at 54° to its shortest bond (to B)", "contact_hyperfine_field_T": null}}}, "ground_state": {"method": "r²SCAN", "program": "dft", "energy_above_hull_meV_per_atom": 39, "magnetic_order": "ferromagnetic", "kind_of_order_is_decided_in_this_method": false}, "notes_on_the_results": {"notes": ["The parameters are for atoms at rest. Velocities are for the γ ray of 73 keV. The splitting has the sign of eQVzz, for the ground level's tabulated quadrupole moment Q of +751 mb (Stone, IAEA, INDC(NDS)-0833, 2021).", "At Ir the calculation gives a contact hyperfine field of −2.1 T, counted as positive along the crystal's net spin moment.", "By Löwdin's projections in the DFT code, Ir's d orbitals hold 7.80 electrons, and dxy + dx²−y² − (dxz + dyz)/2 − dz² is −0.05, with z along the axis of Vzz. These counts move charge from anions to cations, so they compare only between sites with like neighbours, and to about 0.03 electron. A positive imbalance makes Vzz more positive, but uneven p orbitals, which aren't counted, often outweigh it.", "The isomer shift is against Ir metal, from the density at the nucleus by a straight line that is fitted to the measured shifts of 7 sites. So few sites make the known error itself unsure, and five of them are complex ions, which we calculated in salts of our own choice.", "The remaining notes are on the crystal's structure and ground state.", "Another structure of this formula, one from Alexandria in space group Pnma, lies 25 meV per atom below the crystal.", "The magnetic order is undecided, since the lowest states are too close to rank with confidence. DFT often gives a metal weak moments that the real one lacks, so this one's may not be real.", "Spin–orbit coupling takes the ground state's largest spin moment from 0.24 to 0.08 μB."]}, "run_times": {"this_property": ["r²SCAN single point with electric field gradients (12 atoms, 1,536 k-points, spin-polarised): 2.3 min on 16 vCPUs (Intel Xeon).", "r²SCAN single point with electric field gradients on a coarser k-mesh as a check (12 atoms, 9×9×9 k-mesh, spin-polarised): 2.6 min on 4 vCPUs (Intel Xeon).", "r²SCAN single point (12 atoms, 9×9×9 k-mesh, spin-polarised): 3.4 min on 16 vCPUs (Intel Xeon).", "Together these used 1.7 vCPU-hours."]}}